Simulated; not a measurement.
{"formula": "Ti5In", "space_group": "P-62m", "property": "relaxed structure and formation energy", "method": {"name": "r²SCAN", "program": "dft", "known_error": "On alloys and other crystals with few anions or none in our tests, it missed measured formation enthalpies by 0.05 eV per atom and volumes by 1.5% on average. Its competing phases and elements may have used any of our builds. Put on one zero, their energies agreed within 0.13 meV per atom in nine of ten, but about one magnetic run in fifty ended in another state."}, "notes": ["A learned potential took the relaxation's first steps, and DFT finished it. No distortion of lower symmetry was looked for, except any that an order of spins or orbitals brings, so the crystal may be unstable against one.", "The hull is built from a list of measured and predicted phases of these elements, in the same method. Most of those were relaxed by a learned potential and then loosely by DFT, which in a few left the potential's cell as it was.", "In our tests the cohesive energies of 22 transition metals missed by 0.4 eV per atom on average, and a compound carries its elements' errors in proportion.", "The states at the Fermi level are averaged over about 0.1 eV.", "A label such as Ti1 counts that element's sites, in the structure's order.", "The formation energy is relative to ω-Ti (lower in r²SCAN than its usual form) and tetragonal In."], "caution": "Some of these results are doubtful; see the notes after them.", "values": {"formation_energy_eV_per_atom": -0.078, "energy_above_hull_meV_per_atom": 53, "cohesive_energy_eV_per_atom": 4.38, "band_gap_eV": 0.0, "states_at_fermi_level_per_eV_per_atom": 0.75, "unenhanced_sommerfeld_coefficient_mJ_per_K2_per_mol_of_atoms": 1.76, "density_g_per_cm3": 5.47, "volume_Å3_per_atom": 17.93, "magnetic_order": "ferrimagnetic", "kind_of_order_is_decided_in_this_method": false, "net_moment_μB_per_formula_unit": 0.06, "dimensions_of_bonding": 3, "is_polar": false, "nearest_neighbours_Å": {"Ti–Ti": 2.91, "Ti–In": 2.92}, "neighbours": {"Ti1": "9 Ti (6 at 2.93 and 3 at 2.95 Å) and 3 In at 2.95 Å [anticuboctahedron]", "Ti2": "10 Ti (2 at 2.91, 4 at 2.93 and 4 at 2.97 Å) and 2 In at 2.92 Å [anticuboctahedron]", "In": "12 Ti (6 at 2.92 and 6 at 2.95 Å) [anticuboctahedron]"}, "lowest_mixture_of_other_formulas": [{"formula": "Ti3In", "space_group": "I4/mmm", "share_of_atoms": 0.667, "formation_energy_eV_per_atom": -0.197, "structure_is_from": "the Materials Project"}, {"formula": "Ti", "share_of_atoms": 0.333}], "energy_above_that_mixture_meV_per_atom": 53}, "structure": {"cell": {"a": 5.105, "c": 4.766}, "sites": [["Ti", "2c", "1/3", "2/3", 0], ["Ti", "3g", 0.3293, 0, 0.5], ["In", "1a", 0, 0, 0]], "relaxed_in": "r²SCAN", "before_relaxation": {"source": "a calculated one from the Open Quantum Materials Database", "space_group": "P-62m", "cell": {"a": 5.079, "c": 4.756}, "sites": [["Ti", "2c", "1/3", "2/3", 0], ["Ti", "3g", 0.3335, 0, 0.5], ["In", "1a", 0, 0, 0]]}}, "notes_on_the_results": {"notes": ["Another structure of this formula, one from Alexandria in space group Cmmm, lies 46 meV per atom below the crystal. That structure has a formation energy of −0.124 eV per atom and 18.1 Å³ per atom, and is listed with 6 atoms in its primitive cell. On its own mesh of k-points, that structure's gap is zero in r²SCAN.", "The magnetic order is undecided, since the lowest states are too close to rank with confidence. DFT often gives a metal weak moments that the real one lacks, so this one's may not be real."]}, "run_times": {"relaxation_and_ground_state": ["The learned potential PET-MAD, first guess at the structure, which DFT may not use (6 atoms): 13 s on 4 vCPUs (AMD EPYC).", "r²SCAN single point, 12 runs: from 6 s (6 atoms, 392 k-points, light settings) to 73 s (12 atoms, 192 k-points, spin-polarised, light settings) on 4 vCPUs, summing to 4.6 min.", "r²SCAN single point, 4 runs (spin-polarised): from 18 s (6 atoms, 1,100 k-points) to 35 s (12 atoms, 550 k-points) on 16 vCPUs (AMD EPYC), summing to 1.8 min.", "r²SCAN relaxation (6 atoms, 8×8×8 k-mesh, 4 steps): 18 s on 4 vCPUs (AMD EPYC).", "r²SCAN relaxation, 3 runs (spin-polarised): from 26 s (12 atoms, 180 k-points, 6 steps) to 41 s (6 atoms, 1,100 k-points, 5 steps) on 16 vCPUs (AMD EPYC), summing to 96 s.", "r²SCAN single point with band energies (6 atoms, 1,100 k-points, bands at 335 k-points, spin-polarised): 24 s on 16 vCPUs (AMD EPYC).", "Together these used 81 vCPU-minutes."]}}